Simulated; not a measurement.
{"formula": "MnGa2O4", "space_group": "Fd-3m", "property": "magnetic ordering temperature, exchange couplings and magnons", "method": {"name": "r²SCAN+U (U = 1.7 eV on Mn) fit to collinear orders' energies, with a classical Monte Carlo", "program": "The DFT code and UppASD 6.0.2", "known_error": "On oxides and fluorides with a U it was mostly too low, and came within a quarter of the measured ordering temperature for 7 of 9 in our first test but only 1 of 11 in a second, where it gave 0.1 to 2 times the measured one, and it was far too high for a ferromagnetic iodide."}, "notes": ["The couplings are from the energies of collinear orders, with the relaxed crystal held. 9 runs were made, in cells of up to 28 atoms. The k-meshes have 32 to 64 points.", "The magnons are from linear spin-wave theory without anisotropy.", "The Curie–Weiss temperature is much rougher than an ordering temperature, and can have the wrong sign where couplings compete.", "A coupling's neighbours are the number of such pairs that an atom of its first site has, on average.", "With the same couplings, quantum spins S would have mean-field and Curie–Weiss temperatures (S + 1)/S times as large as these classical ones.", "With a U the couplings and magnons may still be too strong. Classical spins order too low, which can hide that in the temperature.", "The remaining notes are on the crystal's structure and ground state.", "In our tests on oxides of divalent Mn or Ni, the gap in r²SCAN with a U was mostly too narrow, by up to 1.8 eV.", "r²SCAN+U can choose the wrong magnetic order, or give one to a crystal that really has none."], "structure": {"origin_choice": 2, "cell": {"a": 8.454}, "sites": [["Mn", "8a", 0.125, 0.125, 0.125], ["Ga", "16d", 0.5, 0.5, 0.5], ["O", "32e", 0.2642, 0.2642, 0.2642]], "relaxed_in": "r²SCAN+U (U = 1.7 eV on Mn)", "starting_structure": "a calculated one from the Open Quantum Materials Database"}, "values": {"neel_temperature_K": 51, "mean_field_temperature_K": 84, "curie_weiss_temperature_K": -100, "model_keeps_the_order": true, "magnon_bandwidth_meV": 8.4, "fastest_magnon_speed_km_per_s": 2.7, "mean_spins_with_what_they_induce_μB": {"Mn": 5.0}, "chief_couplings": [{"pair": "Mn–Mn", "distance_Å": 3.66, "neighbours": 4, "spins": "opposed", "J_meV": -5.83}, {"pair": "Mn–Mn", "distance_Å": 5.98, "neighbours": 12, "spins": "parallel", "J_meV": -0.18}, {"pair": "Mn–Mn", "distance_Å": 7.01, "neighbours": 12, "spins": "opposed", "J_meV": -0.03}]}, "measured": ["Measured: Curie-Weiss temperature -154 K (cubic).", "Measured: Curie-Weiss temperature -128 K (spinel, tetrahedral-site term of two-term Curie-Weiss fit).", "Measured: Néel temperature 32 K (spinel).", "Measured: Néel temperature 33 K (spinel)."], "ground_state": {"method": "r²SCAN+U", "program": "dft", "energy_above_hull_meV_per_atom": 0, "magnetic_order": "antiferromagnetic"}, "notes_on_the_results": {"notes": ["They are fitted to E = −Σ J e·e over pairs of unit vectors, so a positive J favours parallel spins. There are 3 couplings, out to 7.0 Å, which take in those of longer bonds. The fit misses the energies by 0.01 meV per spin, where those energies span 24 meV per spin.", "All of one atom's couplings add up to: Mn +21.6 meV. In such a sum each counts as positive where it favours this order. In the model, parallel spins lie 24 meV per spin above this order, with the structure held.", "In the model this order is stable against every small turn, so no spiral, canting or other order lies lower."]}, "run_times": {"this_property": ["r²SCAN+U single point, 9 runs (spin-polarised): from 8 s (14 atoms, 4×4×4 k-mesh) to 46 s (28 atoms, 36 k-points) on 4 vCPUs (AMD EPYC), summing to 3.2 min.", "UppASD, classical Heisenberg Monte Carlo temperature scan with the model's ground state and spin waves (2 spins and 28 couplings per cell, supercells of some thousands of spins): 17 s on 16 vCPUs (Intel Xeon).", "Together these used 17 vCPU-minutes."]}}